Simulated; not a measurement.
{"formula": "Sc5Sn3", "space_group": "I4/mcm", "property": "Bader charges", "method": {"name": "r²SCAN, with Bader's analysis of the density", "program": "our DFT code", "known_error": "In our tests on over 100 crystals, our DFT code's and VASP's mean charges of an element differed by 0.01 e in the median, and by about 0.3 e at most, in perchlorates, where our DFT code's match a calculation with all the electrons."}, "notes": ["Sites are numbered by element in the order of the structure's list, and are given only where an element's atoms differ by 0.05 e or more.", "A Bader charge is not an oxidation state: in a salt it's usually smaller, and in an alloy it also counts how the atoms share the space.", "Our own script averages the atoms' charges, and gives any maximum of the density on a bond between two like atoms of a non-metal or metalloid to those atoms.", "Electrons between the atoms, as in an electride, count as an atom's unless the density has a maximum there.", "The values leave out spin–orbit coupling.", "The remaining notes are on the crystal's structure and ground state.", "r²SCAN can give a metal moments that are too large, or that the real one lacks, and can choose the wrong order."], "structure": {"cell": {"a": 11.295, "c": 5.842}, "sites": [["Sc", "4b", 0, 0.5, 0.25], ["Sc", "16k", 0.0799, 0.221, 0], ["Sn", "4a", 0, 0, 0.25], ["Sn", "8h", 0.1614, 0.6614, 0]], "relaxed_in": "r²SCAN", "starting_structure": "a guess, made by putting other elements into a known structure and scaling its cell"}, "values": {"mean_charges_e": {"Sc": 1.28, "Sn": -2.13}, "charges_of_unlike_sites_e": {"Sc1": 1.17, "Sc2": 1.31, "Sn1": -1.79, "Sn2": -2.3}, "mean_basin_volumes_Å3": {"Sc": 14.3, "Sn": 38.3}}, "ground_state": {"method": "r²SCAN", "program": "our DFT code", "energy_above_hull_meV_per_atom": 31, "magnetic_order": "ferromagnetic"}, "notes_on_the_results": {"notes": ["The remaining notes are on the crystal's structure and ground state.", "The crystal lies 31 meV per atom above another structure of this formula, a measured one (COD 8104090) in space group P6_3/mcm."]}, "run_times": {"this_property": ["Our DFT code, r²SCAN single point with Bader charges (16 atoms, 320 k-points, spin-polarised): 5.5 min on 16 vCPUs (Intel Xeon)."]}}